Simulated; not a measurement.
{"series": "Quadrupole couplings: perfect cells of amorphous Ga–Zn oxide (Ga:Zn = 5:1)", "what_changes": "the cell, or the atom", "about": "These values are gathered from the members' own records, and the series may have further members that aren't given here. A pair of members is compared in the methods that have both. The methods disagree on it if two put it in opposite orders, each by more than any stated margin, and it's otherwise too close to tell if one is within that margin. Signs are counted likewise. A percentage is null where the mean size is within the margin. Agreement between methods doesn't show that they're right.", "quantities": [{"quantity": "the mean size of ⁷¹Ga's C_Q over a cell's atoms, in MHz", "methods_and_checks": ["Plane-wave PAW DFT in VASP 6.6.1, with the potentials In_d, Ga_d_GW, Zn, O and H, at 450 eV, in a periodic amorphous cell of about 72 metal atoms, made self-consistent at the one k-point (¼, ¼, ¼). Each run begins with a rough one in PBEsol, which in a charged cell gives a BRMIX warning, as it starts from neutral atoms. Every run is a single point at a structure that r²SCAN relaxed in our DFT code, in a cell that a learned potential had quenched. r²SCAN and LAK are meta-GGAs, and HSE06 is a screened hybrid. A quadrupole coupling, as NMR sees it, is C_Q = eQV_zz/h, where V_zz is the largest principal value in size of the electric field gradient at the nucleus, with the atoms at rest and no spin. η is that tensor's asymmetry, from 0 to 1, and near 1 the sign of C_Q means little. Q is 2.85783 for ²H, −25.58 for ¹⁷O, 772 for ¹¹⁵In, 107 for ⁷¹Ga and 122 for ⁶⁷Zn, in mb (Pyykkö, Mol. Phys. 116, 1328, 2018), the last good to 8%. The cores are frozen, so their polarisation is left out. Semicore r²SCAN frees the s and p shells under the metals' d shells, with their _sv_GW potentials at 520 eV. In, Ga and Zn count as bonded to O within 2.65, 2.35 and 2.5 Å, and to H within 2.45, 2.2 and 2.25, and H to O within 1.3. Against PySCF's r²SCAN with all electrons in 11 small molecules, the gradients at In, Ga and Zn were on average 10 to 12% too small with the usual potentials, and 2 to 4% with semicore ones, which free the next s and p shells. With either they were about 4% too small at O, and 3% too large at H. In four cells of amorphous InGaZnO₄, semicore potentials raised In's by 10%, Ga's by 9% and Zn's by 4%. No value here is corrected for that. In five defects' cells with the usual potentials, a cutoff of 600 eV or four k-points moved an element's in r²SCAN by under 1% on average. No larger cell was tried, and no second code has repeated a film. Against seven measured couplings of Zn, Ga and O in crystalline oxides and hydroxides, r²SCAN's median miss was 20%, which misses our bar of 15%, LAK's 20% and HSE06's 18%. r²SCAN's were 20 to 26% too small at three Ga, 43% at the one Zn, and up to 17% too large at three O. With semicore potentials, which we tried afterwards, its median miss was 18%. We found none at In or H, or in a film."], "members": [{"member": "cell 1", "r²SCAN": 15.9, "LAK": 16.0, "HSE06": 16.4, "semicore r²SCAN": 17.2}, {"member": "cell 2", "r²SCAN": 16.8, "LAK": 16.9, "HSE06": 17.4, "semicore r²SCAN": 18.3}, {"member": "cell 3", "r²SCAN": 17.8, "LAK": 17.8, "HSE06": 18.4, "semicore r²SCAN": 19.3}, {"member": "cell 4", "r²SCAN": 16.4, "LAK": 16.4, "HSE06": 16.9, "semicore r²SCAN": 17.8}, {"member": "cell 5", "r²SCAN": 16.8, "LAK": 16.8, "HSE06": 17.4, "semicore r²SCAN": 18.2}, {"member": "cell 6", "r²SCAN": 15.5, "LAK": 15.6, "HSE06": 16.1, "semicore r²SCAN": 17.0}, {"member": "cell 7", "r²SCAN": 16.8, "LAK": 16.9, "HSE06": 17.5, "semicore r²SCAN": 18.3}, {"member": "cell 8", "r²SCAN": 15.3, "LAK": 15.3, "HSE06": 15.8, "semicore r²SCAN": 16.6}], "agreement": {"margin": 0.2, "all methods": {"on_each_member's_sign": {"agree": 8, "disagree": 0}, "on_each_pair's_order": {"agree": 23, "disagree": 0, "too_close_to_tell": 5}}, "LAK against r²SCAN": {"on_each_member's_sign": {"agree": 8, "disagree": 0}, "on_each_pair's_order": {"agree": 24, "disagree": 0, "too_close_to_tell": 4}, "mean_difference": 0.05, "mean_absolute_difference_as_percent_of_the_mean_size": 0.3, "mean_absolute_difference_in_changes_between_members_as_percent_of_their_mean_size": 5.9}, "HSE06 against r²SCAN": {"on_each_member's_sign": {"agree": 8, "disagree": 0}, "on_each_pair's_order": {"agree": 24, "disagree": 0, "too_close_to_tell": 4}, "mean_difference": 0.575, "mean_absolute_difference_as_percent_of_the_mean_size": 3.5, "mean_absolute_difference_in_changes_between_members_as_percent_of_their_mean_size": 8.1}, "semicore r²SCAN against r²SCAN": {"on_each_member's_sign": {"agree": 8, "disagree": 0}, "on_each_pair's_order": {"agree": 23, "disagree": 0, "too_close_to_tell": 5}, "mean_difference": 1.43, "mean_absolute_difference_as_percent_of_the_mean_size": 8.7, "mean_absolute_difference_in_changes_between_members_as_percent_of_their_mean_size": 10.3}}}, {"quantity": "the mean size of ⁶⁷Zn's C_Q over a cell's atoms, in MHz", "methods_and_checks": ["Plane-wave PAW DFT in VASP 6.6.1, with the potentials In_d, Ga_d_GW, Zn, O and H, at 450 eV, in a periodic amorphous cell of about 72 metal atoms, made self-consistent at the one k-point (¼, ¼, ¼). Each run begins with a rough one in PBEsol, which in a charged cell gives a BRMIX warning, as it starts from neutral atoms. Every run is a single point at a structure that r²SCAN relaxed in our DFT code, in a cell that a learned potential had quenched. r²SCAN and LAK are meta-GGAs, and HSE06 is a screened hybrid. A quadrupole coupling, as NMR sees it, is C_Q = eQV_zz/h, where V_zz is the largest principal value in size of the electric field gradient at the nucleus, with the atoms at rest and no spin. η is that tensor's asymmetry, from 0 to 1, and near 1 the sign of C_Q means little. Q is 2.85783 for ²H, −25.58 for ¹⁷O, 772 for ¹¹⁵In, 107 for ⁷¹Ga and 122 for ⁶⁷Zn, in mb (Pyykkö, Mol. Phys. 116, 1328, 2018), the last good to 8%. The cores are frozen, so their polarisation is left out. Semicore r²SCAN frees the s and p shells under the metals' d shells, with their _sv_GW potentials at 520 eV. In, Ga and Zn count as bonded to O within 2.65, 2.35 and 2.5 Å, and to H within 2.45, 2.2 and 2.25, and H to O within 1.3. Against PySCF's r²SCAN with all electrons in 11 small molecules, the gradients at In, Ga and Zn were on average 10 to 12% too small with the usual potentials, and 2 to 4% with semicore ones, which free the next s and p shells. With either they were about 4% too small at O, and 3% too large at H. In four cells of amorphous InGaZnO₄, semicore potentials raised In's by 10%, Ga's by 9% and Zn's by 4%. No value here is corrected for that. In five defects' cells with the usual potentials, a cutoff of 600 eV or four k-points moved an element's in r²SCAN by under 1% on average. No larger cell was tried, and no second code has repeated a film. Against seven measured couplings of Zn, Ga and O in crystalline oxides and hydroxides, r²SCAN's median miss was 20%, which misses our bar of 15%, LAK's 20% and HSE06's 18%. r²SCAN's were 20 to 26% too small at three Ga, 43% at the one Zn, and up to 17% too large at three O. With semicore potentials, which we tried afterwards, its median miss was 18%. We found none at In or H, or in a film."], "members": [{"member": "cell 1", "r²SCAN": 21.5, "LAK": 21.8, "HSE06": 21.8, "semicore r²SCAN": 22.2}, {"member": "cell 2", "r²SCAN": 23.1, "LAK": 23.5, "HSE06": 23.5, "semicore r²SCAN": 24.1}, {"member": "cell 3", "r²SCAN": 19.6, "LAK": 20.0, "HSE06": 20.2, "semicore r²SCAN": 20.5}, {"member": "cell 4", "r²SCAN": 23.5, "LAK": 24.0, "HSE06": 23.9, "semicore r²SCAN": 24.4}, {"member": "cell 5", "r²SCAN": 17.8, "LAK": 18.1, "HSE06": 18.4, "semicore r²SCAN": 18.4}, {"member": "cell 6", "r²SCAN": 19.7, "LAK": 20.1, "HSE06": 20.1, "semicore r²SCAN": 20.5}, {"member": "cell 7", "r²SCAN": 22.9, "LAK": 23.2, "HSE06": 23.3, "semicore r²SCAN": 23.6}, {"member": "cell 8", "r²SCAN": 18.0, "LAK": 18.3, "HSE06": 18.3, "semicore r²SCAN": 18.9}], "agreement": {"margin": 0.2, "all methods": {"on_each_member's_sign": {"agree": 8, "disagree": 0}, "on_each_pair's_order": {"agree": 25, "disagree": 0, "too_close_to_tell": 3}}, "LAK against r²SCAN": {"on_each_member's_sign": {"agree": 8, "disagree": 0}, "on_each_pair's_order": {"agree": 25, "disagree": 0, "too_close_to_tell": 3}, "mean_difference": 0.363, "mean_absolute_difference_as_percent_of_the_mean_size": 1.7, "mean_absolute_difference_in_changes_between_members_as_percent_of_their_mean_size": 3.0}, "HSE06 against r²SCAN": {"on_each_member's_sign": {"agree": 8, "disagree": 0}, "on_each_pair's_order": {"agree": 25, "disagree": 0, "too_close_to_tell": 3}, "mean_difference": 0.425, "mean_absolute_difference_as_percent_of_the_mean_size": 2.0, "mean_absolute_difference_in_changes_between_members_as_percent_of_their_mean_size": 4.7}, "semicore r²SCAN against r²SCAN": {"on_each_member's_sign": {"agree": 8, "disagree": 0}, "on_each_pair's_order": {"agree": 25, "disagree": 0, "too_close_to_tell": 3}, "mean_difference": 0.812, "mean_absolute_difference_as_percent_of_the_mean_size": 3.9, "mean_absolute_difference_in_changes_between_members_as_percent_of_their_mean_size": 5.8}}}, {"quantity": "the mean size of ¹⁷O's C_Q over a cell's atoms, in MHz", "methods_and_checks": ["Plane-wave PAW DFT in VASP 6.6.1, with the potentials In_d, Ga_d_GW, Zn, O and H, at 450 eV, in a periodic amorphous cell of about 72 metal atoms, made self-consistent at the one k-point (¼, ¼, ¼). Each run begins with a rough one in PBEsol, which in a charged cell gives a BRMIX warning, as it starts from neutral atoms. Every run is a single point at a structure that r²SCAN relaxed in our DFT code, in a cell that a learned potential had quenched. r²SCAN and LAK are meta-GGAs, and HSE06 is a screened hybrid. A quadrupole coupling, as NMR sees it, is C_Q = eQV_zz/h, where V_zz is the largest principal value in size of the electric field gradient at the nucleus, with the atoms at rest and no spin. η is that tensor's asymmetry, from 0 to 1, and near 1 the sign of C_Q means little. Q is 2.85783 for ²H, −25.58 for ¹⁷O, 772 for ¹¹⁵In, 107 for ⁷¹Ga and 122 for ⁶⁷Zn, in mb (Pyykkö, Mol. Phys. 116, 1328, 2018), the last good to 8%. The cores are frozen, so their polarisation is left out. Semicore r²SCAN frees the s and p shells under the metals' d shells, with their _sv_GW potentials at 520 eV. In, Ga and Zn count as bonded to O within 2.65, 2.35 and 2.5 Å, and to H within 2.45, 2.2 and 2.25, and H to O within 1.3. Against PySCF's r²SCAN with all electrons in 11 small molecules, the gradients at In, Ga and Zn were on average 10 to 12% too small with the usual potentials, and 2 to 4% with semicore ones, which free the next s and p shells. With either they were about 4% too small at O, and 3% too large at H. In four cells of amorphous InGaZnO₄, semicore potentials raised In's by 10%, Ga's by 9% and Zn's by 4%. No value here is corrected for that. In five defects' cells with the usual potentials, a cutoff of 600 eV or four k-points moved an element's in r²SCAN by under 1% on average. No larger cell was tried, and no second code has repeated a film. Against seven measured couplings of Zn, Ga and O in crystalline oxides and hydroxides, r²SCAN's median miss was 20%, which misses our bar of 15%, LAK's 20% and HSE06's 18%. r²SCAN's were 20 to 26% too small at three Ga, 43% at the one Zn, and up to 17% too large at three O. With semicore potentials, which we tried afterwards, its median miss was 18%. We found none at In or H, or in a film."], "members": [{"member": "cell 1", "r²SCAN": 4.79, "LAK": 4.51, "HSE06": 4.95, "semicore r²SCAN": 4.81}, {"member": "cell 2", "r²SCAN": 4.9, "LAK": 4.58, "HSE06": 5.07, "semicore r²SCAN": 4.91}, {"member": "cell 3", "r²SCAN": 4.89, "LAK": 4.58, "HSE06": 5.05, "semicore r²SCAN": 4.9}, {"member": "cell 4", "r²SCAN": 4.76, "LAK": 4.47, "HSE06": 4.93, "semicore r²SCAN": 4.78}, {"member": "cell 5", "r²SCAN": 5.01, "LAK": 4.71, "HSE06": 5.17, "semicore r²SCAN": 5.02}, {"member": "cell 6", "r²SCAN": 5.13, "LAK": 4.82, "HSE06": 5.3, "semicore r²SCAN": 5.15}, {"member": "cell 7", "r²SCAN": 5.22, "LAK": 4.9, "HSE06": 5.39, "semicore r²SCAN": 5.24}, {"member": "cell 8", "r²SCAN": 4.83, "LAK": 4.52, "HSE06": 4.99, "semicore r²SCAN": 4.84}], "agreement": {"margin": 0.02, "all methods": {"on_each_member's_sign": {"agree": 8, "disagree": 0}, "on_each_pair's_order": {"agree": 25, "disagree": 0, "too_close_to_tell": 3}}, "LAK against r²SCAN": {"on_each_member's_sign": {"agree": 8, "disagree": 0}, "on_each_pair's_order": {"agree": 26, "disagree": 0, "too_close_to_tell": 2}, "mean_difference": -0.305, "mean_absolute_difference_as_percent_of_the_mean_size": 6.2, "mean_absolute_difference_in_changes_between_members_as_percent_of_their_mean_size": 8.4}, "HSE06 against r²SCAN": {"on_each_member's_sign": {"agree": 8, "disagree": 0}, "on_each_pair's_order": {"agree": 26, "disagree": 0, "too_close_to_tell": 2}, "mean_difference": 0.165, "mean_absolute_difference_as_percent_of_the_mean_size": 3.3, "mean_absolute_difference_in_changes_between_members_as_percent_of_their_mean_size": 2.9}, "semicore r²SCAN against r²SCAN": {"on_each_member's_sign": {"agree": 8, "disagree": 0}, "on_each_pair's_order": {"agree": 27, "disagree": 0, "too_close_to_tell": 1}, "mean_difference": 0.015, "mean_absolute_difference_as_percent_of_the_mean_size": 0.3, "mean_absolute_difference_in_changes_between_members_as_percent_of_their_mean_size": 2.9}}}]}